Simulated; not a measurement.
{"formula": "AcCoRhO6", "space_group": "P312", "property": "effective masses", "method": {"name": "r²SCAN+U without spin–orbit coupling or phonons, as the bare bands' conductivity masses, averaged over each edge's carriers at 300 K", "program": "The DFT code and BoltzTraP2 26.3.1", "known_error": "We have no test on magnets or on bands as narrow as its electrons', whose masses depend strongly on the functional and the U, and whose real carriers often hop as small polarons."}, "notes": ["A carrier's mass is the harmonic mean over directions.", "The distance to the next band is the least at one k-point, among the states within 0.1 eV of the edge.", "The moments are held in their order, which a real crystal may have lost at 300 K. Another order, even of nearly the same energy, can halve or double a heavy mass.", "Values are capped at 50 mₑ. A heavier mass is only rough, and the interpolation's noise can make it far too light.", "These masses can depend strongly on the U, and with the same U two codes differed by a quarter in one of our tests. Real carriers in such a crystal may hop as small polarons, which are left out.", "The remaining notes are on the crystal's structure and ground state.", "The magnetic orders were compared without spin–orbit coupling, which is strong on Rh, and can change which is lowest.", "r²SCAN+U can choose the wrong magnetic order, or give one to a crystal that really has none."], "caution": "Some of these results are doubtful; see the notes after them.", "values": {"electron_mass_mₑ": 5.0, "electron_masses_by_direction_mₑ": {"in the ab plane": 3.4, "along c": "over 50"}, "electron_density_of_states_mass_mₑ": 4.7, "effective_density_of_conduction_states_at_300_K_per_cm3": 2.6e+20, "distance_to_the_next_conduction_band_of_its_spin_eV": 0.41, "hole_mass_mₑ": 2.6, "hole_masses_by_direction_mₑ": {"in the ab plane": 1.8, "along c": 28}, "hole_density_of_states_mass_mₑ": 4.7, "effective_density_of_valence_states_at_300_K_per_cm3": 2.5e+20, "distance_to_the_next_valence_band_of_its_spin_eV": 0.09}, "structure": {"cell": {"a": 5.053, "c": 5.357}, "sites": [["Co", "1a", 0, 0, 0], ["Rh", "1c", "1/3", "2/3", 0], ["Ac", "1f", "2/3", "1/3", 0.5], ["O", "6l", 0.0412, 0.3262, 0.8021]], "relaxed_in": "r²SCAN+U (U = 2.3 eV on Co)", "starting_structure": "a calculated one from the Alexandria database"}, "ground_state": {"method": "r²SCAN+U", "program": "dft", "energy_above_hull_meV_per_atom": 73, "magnetic_order": "antiferromagnetic"}, "notes_on_the_results": {"notes": ["Spin–orbit coupling, which is left out, takes much of r²SCAN+U's gap, so the real masses may be far from these, and even several times lighter.", "Electrons: 3.36 mₑ in the ab plane and 130 along c, with a harmonic mean of 4.98. Their density-of-states mass, with all bands and valleys, is 4.70 mₑ. At the edge's own wavevector, the next band of its spin lies 0.42 eV higher. Among the states within 0.1 eV of the edge, that vertical distance falls to about 0.41 eV.", "The gap of these bands, 0.11 eV, is well under HSE06's, 0.75, but HSE06 can overstate the gaps of such compounds, so either may be the nearer.", "The real crystal may be a metal, without these band edges.", "The magnetic cell is twice as large as the crystal's primitive cell. That folds the bands, so the next band can be the same one, brought from another wavevector.", "The remaining notes are on the crystal's structure and ground state.", "The crystal has moments on Rh, which has no U, and in our tests on such compounds so narrow a gap in r²SCAN+U was typically a seventh of HSE06's."]}, "run_times": {"this_property": ["r²SCAN+U single point with band energies, 6 runs (18 atoms, 500 k-points, spin-polarised): from 53 s (bands at 1 k-point) to 3.9 min (bands at 320 k-points) on 16 vCPUs (Intel Xeon), summing to 12 min.", "BoltzTraP2, band interpolation and Boltzmann transport (18 atoms, 14 bands, 155 irreducible k-points): 7 s on 4 vCPUs (Intel Xeon).", "Together these used 3.1 vCPU-hours."]}}